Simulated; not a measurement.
{"formula": "LaZn3P3", "space_group": "Pnma", "property": "band gap", "method": {"name": "HSE06, without phonons or spin–orbit coupling, but for the values that name the coupling", "program": "dft", "known_error": "In our tests on 27 semiconductors to which it gave under 1 eV, HSE06 missed the measured gap by 0.2 eV on average."}, "notes": ["HSE06's band edges were sought on its k-mesh, at points where the ground state's bands lie at or near their edges, and where its own levels pointed to a narrower gap. So a place that symmetry doesn't fix is usually taken from those bands, and is only rough.", "Coordinates of k are in the reciprocal axes of the conventional cell."], "values": {"band_gap_eV": 0.55, "gap_type": "indirect", "valence_top_at": "Γ", "conduction_bottom_at": "near k = (0.46, 0, 0)", "least_direct_gap_eV": 0.73, "least_direct_gap_at": "Γ", "band_gap_with_spin_orbit_eV": 0.54}, "measured": ["Measured on LaZn3P3 (hexagonal ScAl3C3-type, P63/mmc): band gap 0.4 eV (powder, UV-Vis diffuse reflectance)."], "structure": {"cell": {"a": 12.206, "b": 3.972, "c": 11.276}, "sites": [["La", "4c", 0.1597, 0.25, 0.0624], ["Zn", "4c", 0.052, 0.25, 0.7647], ["Zn", "4c", 0.2193, 0.25, 0.3487], ["Zn", "4c", 0.4319, 0.25, 0.965], ["P", "4c", 0.1361, 0.25, 0.5652], ["P", "4c", 0.3557, 0.25, 0.7658], ["P", "4c", 0.4111, 0.25, 0.3796]], "relaxed_in": "r²SCAN", "starting_structure": "a guess, made by putting other elements into another crystal's structure, and relaxing or resizing it with learned potentials"}, "ground_state": {"method": "r²SCAN", "program": "dft", "energy_above_hull_meV_per_atom": 0, "band_gap_eV": 0.38, "magnetic_order": "none"}, "notes_on_the_results": {"notes": ["At their nearest, the two edges' k-points lie 0.24 Å⁻¹ apart.", "The gap with spin–orbit coupling is HSE06's, less the 0.01 eV that the coupling takes from the gap in r²SCAN on this structure."]}, "run_times": {"this_property": ["HSE06 single point with band energies (28 atoms, 32 k-points, bands at 2 k-points): 42 s on 32 vCPUs (AMD EPYC).", "r²SCAN+SOC single point with band energies (28 atoms, 32 k-points, with a search for the band edges over many further k-points): 52 s on 16 vCPUs (AMD EPYC).", "Together these used 36 vCPU-minutes.", "Of these, the runs added for a study of the band edges with spin–orbit coupling (methods run: r²SCAN+SOC) used 14 vCPU-minutes.", "A calculation may also rest on runs that weren't added for it."]}}